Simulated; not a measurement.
{"molecule": "InMe3(NHMe2)", "what": "The cross section and rate for the ionisation of (dimethylamine)trimethylindium by electrons, with its polarisability, in the gas", "formula": "C5H16InN", "ligands": {"Me": "methyl", "NHMe2": "dimethylamine"}, "about": "Each species is calculated as one molecule in vacuum, in its lowest form found. Molecules are chosen to fill series, and some have never been made.", "series": ["The ions of MMe3(NHMe2), in the gas", "The ions of In(NHMe2)X3, in the gas", "The ions of InMe3L (L neutral), in the gas"], "method": {"structure": "The lowest form found of the neutral, a singlet, from starts that the learned potential OrbMol-v2 proposed. It was relaxed in ωB97X-D3(BJ), in PySCF.", "cross_section": "The binary-encounter-Bethe (BEB) model of Kim and Rudd (Phys. Rev. A 50, 3954), a formula with no fitted constant, on the binding and kinetic energies of Hartree–Fock orbitals from PySCF 2.15.1. Those are in def2-TZVP. The level with the largest share (100%) of the orbital that ωB97X-D3(BJ)'s ion lacks is moved to ωB97M-V's vertical ionisation energy, as is any that lies above that, and the others keep Hartree–Fock's energies, which are often too deep. The rates depend strongly on those levels, so they're rougher than the peak. It's the total over all the ions that a collision gives, but leaves out excitation followed by autoionisation. Orbitals of like energies are listed together. Atoms beyond Ne have that basis uncontracted, and SBKJC core potentials, after Huo and Kim (Chem. Phys. Lett. 319, 576). Ionisation from those cores is left out.", "on_G₀W₀'s_levels": "The same sum, on ωB97X-D3(BJ)'s orbitals in that basis, with their binding energies from PySCF's G₀W₀ (density-fitted, by analytic continuation), and with no level moved. Each estimates a band of the photoelectron spectrum, without spin–orbit coupling, though beyond about 20 eV a real band often breaks up into satellites. Levels that DFT puts deeper than 40 eV only keep DFT's energies, and are marked so. A level's make-up is Löwdin's, in the free atoms' orbitals.", "dipole_and_polarisability": "ωB97M-V without its VV10 term, in PySCF, with all electrons in x2c-TZVPPall and diffuse functions. The polarisability is the electronic part alone, from the dipole in small static fields."}, "checks_against_measurements": ["On 13 measured peak cross sections of main-group molecules (etchants, CO2 and halides of Si, Ga, Ge and Sn), BEB on Hartree–Fock's levels is off by a mean of 1.54 Å² (20.6%), and it misses the limits that were set beforehand (20% in values, 50% in their differences, and 85% of those with the right sign). Its mean signed error is -9.8%, and its largest is 3.71 Å². Its differences between related molecules are 38% off, and 10 of the 11 that are clearly not zero have the right sign. On those 13, BEB on G₀W₀'s levels is off by 22.7%, and misses the limits too. On 7 more (alcohols, oxides of nitrogen and C2H2), which are too few to judge, the two are off by 12.5% and 20.6%, or 16.1% and 19.5% with a rough value for SiMe4.", "The rates, and the cross sections away from the peak, aren't checked.", "On 240 measured photoelectron bands up to 20 eV, of 50 small closed-shell molecules with no metal (matched in order), G₀W₀ is off by a mean of 0.24 eV (1.6%) and at most 1.0 eV, which passes the limit of 3% that was set beforehand. On 58 measured first bands of closed shells, many with heavy atoms, G₀W₀ is off by a mean of 0.15 eV (1.3%) and at most 0.5 eV, which passes the limit of 3% that was set beforehand. Radicals' aren't checked.", "On 16 measured polarisabilities (of hydrides, halides, three metallocenes and OsO4), ωB97M-V is off by a mean of 0.31 Å³ (3.6%), which passes the limit of 6% that was set beforehand, as do its trends. It had no case like this one, so this counts as unchecked."], "vertical_ionisation_energy_eV": {"ωB97M-V": 8.42, "PBE0-D3(BJ)": 8.14, "r²SCAN-D4": 7.98, "B2GP-PLYP-D3(BJ)": 8.28, "CCSD(T)": 8.43}, "Hartree–Fock_orbitals_[binding_eV,kinetic_eV,electrons]": [[9.2, 31.7, 4, "moved to the ionisation energy"], [11.1, 40.0, 2], [13.4, 27.9, 2], [13.8, 25.6, 10], [14.0, 25.2, 2], [14.9, 32.4, 4], [15.6, 27.4, 2], [17.1, 35.1, 2], [18.0, 28.3, 2], [19.2, 32.2, 2], [23.7, 42.5, 6], [24.3, 37.0, 2], [26.4, 113.6, 10], [26.7, 43.5, 2], [34.0, 47.2, 2], [95.6, 89.6, 6], [142.8, 59.7, 2], [305.2, 436.0, 10], [424.6, 601.9, 2]], "BEB_cross_section_Å²": {"10 eV": 0.643, "12 eV": 1.51, "15 eV": 3.33, "20 eV": 7.95, "30 eV": 14.6, "50 eV": 20.4, "70 eV": 21.6, "100 eV": 21.1, "200 eV": 16.8, "500 eV": 9.99, "1000 eV": 6.1}, "its_peak": {"eV": 74, "Å²": 21.6}, "BEB_rate_coefficient_for_Maxwellian_electrons_m³_per_s": {"kT = 2 eV": {"value": 8.1e-16, "with_the_methods'_highest_and_lowest_ionisation_energies": [8.1e-16, 1.1e-15]}, "kT = 3 eV": {"value": 5.3e-15, "with_the_methods'_highest_and_lowest_ionisation_energies": [5.3e-15, 6.3e-15]}, "kT = 5 eV": {"value": 3.1e-14, "with_the_methods'_highest_and_lowest_ionisation_energies": [3e-14, 3.3e-14]}, "kT = 10 eV": {"value": 1.5e-13, "with_the_methods'_highest_and_lowest_ionisation_energies": [1.5e-13, 1.6e-13]}}, "on_G₀W₀'s_levels": {"G₀W₀_levels_[binding_eV,kinetic_eV,electrons,make-up]": [[8.6, 32.9, 4, "76% C 2p"], [10.2, 43.4, 2, "48% N 2p, 24% C 2p"], [12.9, 26.9, 8, "55% C 2p, 35% H 1s"], [13.1, 25.5, 6, "57% C 2p, 36% H 1s"], [14.1, 32.7, 4, "48% C 2p, 36% H 1s"], [14.8, 27.9, 2, "60% C 2p, 37% H 1s"], [16.0, 36.4, 2, "46% C 2p, 31% N 2p"], [16.6, 28.4, 2, "48% C 2p, 22% N 2p"], [17.7, 33.2, 2, "34% N 2p, 34% C 2p"], [20.8, 49.0, 6, "40% C 2s, 34% H 1s"], [21.8, 40.7, 2, "35% H 1s, 29% C 2s"], [22.6, 118.3, 4, "97% In 4d"], [22.8, 102.6, 6, "81% In 4d"], [23.8, 39.3, 2, "47% C 2s, 30% H 1s"], [29.3, 47.9, 2, "47% N 2s, 20% C 2s"], [83.4, 89.8, 6, "100% In 4p", "DFT's"], [126.6, 60.5, 2, "98% In 4s", "DFT's"], [279.3, 435.5, 10, "99% C 1s", "DFT's"], [393.4, 601.4, 2, "100% N 1s", "DFT's"]], "BEB_cross_section_Å²": {"10 eV": 0.527, "12 eV": 1.47, "15 eV": 3.94, "20 eV": 9.1, "30 eV": 16.6, "50 eV": 22.7, "70 eV": 23.9, "100 eV": 23.2, "200 eV": 18.4, "500 eV": 10.9, "1000 eV": 6.64}, "its_peak": {"eV": 72, "Å²": 23.9}, "BEB_rate_coefficient_for_Maxwellian_electrons_m³_per_s": {"kT = 2 eV": 8.2e-16, "kT = 3 eV": 5.8e-15, "kT = 5 eV": 3.4e-14, "kT = 10 eV": 1.7e-13}, "agreement": "Its first level, at 8.60 eV, is 1% above ωB97M-V's vertical ionisation energy without its spin–orbit shift. Its peak is 10% above that on Hartree–Fock's levels, and its rate at kT = 3 eV is 8% above theirs."}, "in_ωB97M-V": {"dipole_moment_D": 4.04, "mean_polarisability_Å³": 17.0}, "atoms_in_ωB97X-D3(BJ)_Å": "In 0.000 0.000 0.000; C 1.351 -0.387 -1.654; H 2.368 -0.010 -1.457; H 0.991 0.102 -2.574; H 1.423 -1.467 -1.870; C 0.388 1.695 1.297; H -0.289 1.715 2.166; H 1.425 1.701 1.670; H 0.240 2.638 0.746; C -2.022 -0.781 -0.125; H -2.022 -1.872 -0.291; H -2.565 -0.328 -0.971; H -2.604 -0.574 0.787; C 2.288 -1.574 1.602; N 0.834 -1.691 1.453; C 0.120 -1.637 2.733; H 2.703 -2.343 2.279; H 2.764 -1.661 0.616; H 2.524 -0.581 2.011; H 0.613 -2.563 0.983; H -0.958 -1.756 2.555; H 0.286 -0.651 3.190; H 0.463 -2.416 3.438", "run_times": ["ωB97X-D3(BJ) relaxations of a neutral species, with its vibrations, and its single points in four functionals and with spin–orbit coupling, and its ions at that structure, its Hartree–Fock orbitals and its dipole in small fields, in PySCF (23 atoms): 1,047 s on 8 vCPUs (Intel Xeon).", "ωB97X-D3(BJ) single points of a neutral and its cation, with the neutral's Hartree–Fock orbitals and G0W0 levels, in PySCF (23 atoms): 202 s on 8 vCPUs (AMD EPYC)."]}